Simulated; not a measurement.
{"material": "amorphous Ta₀.₉Al₀.₁O₂.₄ on GaN", "family": "amorphous insulators on GaN and silicon carbide", "design": {"channel": "GaN", "host": "Ta", "guest": "Al", "share": 0.1, "nitrogen": 0}, "what": "one cell of amorphous Ta₀.₉Al₀.₁O₂.₄", "formula": "Al3Ta27O72", "method": "Quenched from the melt with the learned potential PET-MAD, which also gave the vibrations, and relaxed with its cell in r²SCAN (our DFT code). The gap with vibrations is from one snapshot, so its difference from the gap at rest is noisy. A gap is at Γ. It passes over one filled level for every 20 anions, and up to as many empty ones that are spread over fewer than ten atoms. The optical permittivity is from r²SCAN in VASP.", "check_against_measurements": {"summary": "Barriers for holes were compared with 18 photoemission values from three groups, mostly of simple oxides on GaN. A change of insulator within one group's values was 0.63 eV off, against 1.03 eV for predicting no change, but among the metal oxides alone it was hardly better than predicting no change. Barriers for electrons failed the same check (1.6 eV off, no better than no change), and oxynitrides, the interface's own dipole and the other properties are unchecked.", "properties": {"barrier for holes": {"bar": "missed, with an error in a change of 0.63 eV, where 0.5 was allowed and predicting no change gives 1.03", "least_change_taken_as_resolved": "0.65 eV"}}, "failed": {"barrier for electrons": "an error in a change of 1.63 eV, against a bar of 0.50 and 1.60 for predicting no change"}}, "known_limit": "Against 12 measured cases on GaN and SiC, ten of this method's conduction edges were within about 0.8 eV, as often high as low. MgO's was about 3 eV too low, and that of an oxide of Al and Ti 1.5 eV too high. So a change in the barrier for electrons between insulators was no better than predicting none.", "caveats": ["By our own rule, a cell is partly crystallised if its cations' strongest Bragg peak is over half a perfect crystal's. Glassy ones have 0.15 to 0.4 of it, and some lie between.", "The hybrid's gaps of these glasses can miss those of real films by about 2 eV either way. Silica's is 9.9 eV against a measured 8.9 (Afanas'ev and Stesmans, 2000), and MgO's barriers on GaN are 2.3 eV for holes and 0.1 for electrons, against a measured 1.2 and 2.8 (Supardan and colleagues, 2019)."], "quench_ps": 13.8, "partly_crystallised": false, "density_g_cm3": 6.702, "optical_permittivity_zz": 3.918, "gap_ev": {"r2scan": 4.165, "hse06": 5.235, "dielectric_dependent_pbe0": 6.053, "dielectric_dependent_pbe0_with_vibrations": 5.676}, "cations": {"Al": {"anions_around": 4.333, "median_bond_angstrom": 1.781}, "Ta": {"anions_around": 5.63, "median_bond_angstrom": 1.961}}, "largest_force_left_ev_angstrom": 0.027, "structure_from_learned_potential": {"lattice_angstrom": [[11.425, 0.0, 0.0], [0.0, 11.425, 0.0], [0.0, 0.0, 11.425]], "sites_fractional": [["O", 0.0531, 0.5545, 0.1778], ["Ta", 0.579, 0.4987, 0.4549], ["Ta", 0.2767, 0.9052, 0.7401], ["O", 0.1017, 0.2221, 0.2844], ["Ta", 0.3447, 0.0272, 0.9947], ["O", 0.9273, 0.0608, 0.1788], ["O", 0.5261, 0.6805, 0.9623], ["Ta", 0.6501, 0.0883, 0.1007], ["O", 0.36, 0.8687, 0.0254], ["O", 0.9353, 0.4587, 0.0024], ["Ta", 0.9334, 0.216, 0.2256], ["O", 0.2424, 0.5684, 0.6013], ["O", 0.6402, 0.6385, 0.3984], ["O", 0.0825, 0.0486, 0.4434], ["O", 0.9258, 0.8458, 0.7738], ["Ta", 0.0735, 0.558, 0.0136], ["O", 0.7532, 0.8681, 0.2976], ["O", 0.6067, 0.0313, 0.2469], ["Ta", 0.3301, 0.8794, 0.4571], ["O", 0.172, 0.4495, 0.9441], ["O", 0.3153, 0.2223, 0.2747], ["Ta", 0.6446, 0.9588, 0.4023], ["O", 0.5563, 0.7509, 0.2101], ["O", 0.8496, 0.255, 0.8826], ["O", 0.276, 0.9855, 0.5991], ["O", 0.3534, 0.7813, 0.6031], ["O", 0.0465, 0.26, 0.0863], ["O", 0.3547, 0.6403, 0.1204], ["O", 0.2894, 0.3626, 0.7097], ["O", 0.6908, 0.5479, 0.1751], ["Ta", 0.1974, 0.3158, 0.8342], ["O", 0.4502, 0.3545, 0.4462], ["Ta", 0.3134, 0.4046, 0.5368], ["O", 0.4541, 0.536, 0.3128], ["O", 0.7852, 0.6829, 0.6696], ["O", 0.2925, 0.0094, 0.3605], ["O", 0.2758, 0.2385, 0.9672], ["Ta", 0.3851, 0.6421, 0.6926], ["O", 0.4918, 0.9342, 0.4536], ["Ta", 0.8993, 0.8896, 0.1627], ["O", 0.2281, 0.0742, 0.1056], ["O", 0.0402, 0.3511, 0.7927], ["O", 0.5255, 0.3421, 0.1924], ["O", 0.7587, 0.9685, 0.068], ["O", 0.1678, 0.926, 0.87], ["Ta", 0.2033, 0.2407, 0.1261], ["Ta", 0.7075, 0.7046, 0.2461], ["O", 0.9921, 0.8641, 0.2922], ["O", 0.0809, 0.5953, 0.4203], ["Ta", 0.641, 0.6873, 0.8511], ["Ta", 0.0457, 0.8053, 0.8758], ["O", 0.7522, 0.9748, 0.7091], ["Ta", 0.7753, 0.9859, 0.8703], ["O", 0.706, 0.0885, 0.4726], ["O", 0.6937, 0.3754, 0.0187], ["Ta", 0.9699, 0.1949, 0.7818], ["O", 0.2745, 0.3957, 0.1498], ["O", 0.6994, 0.8461, 0.5189], ["Ta", 0.9615, 0.5257, 0.3279], ["O", 0.1792, 0.6982, 0.9735], ["O", 0.8318, 0.4259, 0.7405], ["O", 0.8982, 0.4635, 0.475], ["O", 0.16, 0.8218, 0.4749], ["O", 0.6688, 0.0963, 0.9202], ["Ta", 0.2037, 0.1426, 0.3994], ["Ta", 0.8119, 0.4124, 0.9127], ["O", 0.2518, 0.4368, 0.3911], ["O", 0.5498, 0.6638, 0.7159], ["Al", 0.0234, 0.8998, 0.4415], ["O", 0.8756, 0.3869, 0.2359], ["Ta", 0.8408, 0.5284, 0.6196], ["Ta", 0.8277, 0.8428, 0.62], ["O", 0.8949, 0.1932, 0.3793], ["Al", 0.8564, 0.1162, 0.5057], ["Ta", 0.1078, 0.675, 0.5667], ["Ta", 0.6903, 0.3869, 0.1923], ["O", 0.3478, 0.5835, 0.8417], ["O", 0.3601, 0.0264, 0.8301], ["O", 0.9265, 0.053, 0.8664], ["O", 0.9603, 0.7729, 0.5344], ["Ta", 0.3525, 0.7035, 0.9722], ["O", 0.1491, 0.7715, 0.7186], ["O", 0.8585, 0.6409, 0.3236], ["Ta", 0.3823, 0.3832, 0.2738], ["O", 0.9839, 0.6514, 0.9064], ["O", 0.6802, 0.4851, 0.5799], ["O", 0.0014, 0.5827, 0.649], ["O", 0.8154, 0.7468, 0.1247], ["Al", 0.4282, 0.6759, 0.2497], ["O", 0.3534, 0.7602, 0.3508], ["O", 0.6672, 0.3969, 0.3594], ["O", 0.7334, 0.5638, 0.8874], ["O", 0.9, 0.9685, 0.5202], ["O", 0.1359, 0.1623, 0.7943], ["O", 0.7476, 0.2118, 0.1627], ["O", 0.9905, 0.8665, 0.0245], ["O", 0.3781, 0.7907, 0.8111], ["O", 0.4464, 0.5217, 0.5785], ["O", 0.7125, 0.8289, 0.8859], ["O", 0.4837, 0.0876, 0.0545], ["O", 0.246, 0.2449, 0.5203], ["O", 0.9095, 0.1825, 0.6337]]}, "structure_after_r2scan": {"lattice_angstrom": [[11.492, -0.287, 0.247], [-0.287, 11.741, -0.305], [0.247, -0.305, 11.255]], "sites_fractional": [["O", 0.0471, 0.5645, 0.1728], ["Ta", 0.5779, 0.5039, 0.4559], ["Ta", 0.2862, 0.9042, 0.7418], ["O", 0.1027, 0.21, 0.2815], ["Ta", 0.3503, 0.0062, 0.0006], ["O", 0.9161, 0.0602, 0.1927], ["O", 0.5207, 0.6829, 0.946], ["Ta", 0.6503, 0.0749, 0.1126], ["O", 0.36, 0.8565, 0.0393], ["O", 0.9202, 0.4742, 0.9923], ["Ta", 0.9343, 0.215, 0.2322], ["O", 0.2381, 0.5786, 0.5957], ["O", 0.6397, 0.6395, 0.3997], ["O", 0.0904, 0.0445, 0.4427], ["O", 0.9326, 0.8594, 0.7798], ["Ta", 0.0627, 0.572, 0.0071], ["O", 0.7556, 0.8601, 0.3011], ["O", 0.6144, 0.0197, 0.262], ["Ta", 0.3333, 0.8862, 0.453], ["O", 0.1621, 0.4656, 0.9444], ["O", 0.3153, 0.2232, 0.2632], ["Ta", 0.6518, 0.9502, 0.4138], ["O", 0.5673, 0.7299, 0.2008], ["O", 0.8268, 0.2567, 0.8691], ["O", 0.284, 0.9854, 0.6055], ["O", 0.351, 0.7876, 0.5993], ["O", 0.044, 0.2589, 0.0902], ["O", 0.3524, 0.6345, 0.1162], ["O", 0.275, 0.376, 0.7041], ["O", 0.7068, 0.5366, 0.178], ["Ta", 0.1863, 0.327, 0.8347], ["O", 0.4444, 0.3608, 0.4399], ["Ta", 0.3059, 0.4098, 0.534], ["O", 0.4523, 0.5366, 0.3083], ["O", 0.784, 0.6879, 0.6779], ["O", 0.3058, 0.0132, 0.3612], ["O", 0.2652, 0.2649, 0.9608], ["Ta", 0.3807, 0.6526, 0.6865], ["O", 0.4969, 0.9339, 0.4661], ["Ta", 0.8964, 0.8903, 0.1708], ["O", 0.2323, 0.083, 0.0885], ["O", 0.0262, 0.3498, 0.8102], ["O", 0.5275, 0.3383, 0.1898], ["O", 0.7572, 0.957, 0.0764], ["O", 0.1841, 0.9264, 0.8847], ["Ta", 0.2026, 0.2439, 0.1208], ["Ta", 0.7135, 0.6924, 0.2423], ["O", 0.9958, 0.8675, 0.2898], ["O", 0.0797, 0.5966, 0.4145], ["Ta", 0.6445, 0.6788, 0.8348], ["Ta", 0.048, 0.8114, 0.8754], ["O", 0.76, 0.9682, 0.7211], ["Ta", 0.7845, 0.9715, 0.8856], ["O", 0.7153, 0.0802, 0.4838], ["O", 0.6901, 0.3704, 0.0169], ["Ta", 0.9628, 0.1923, 0.79], ["O", 0.275, 0.3953, 0.1535], ["O", 0.7005, 0.8414, 0.5274], ["Ta", 0.9564, 0.529, 0.3214], ["O", 0.1761, 0.7041, 0.9736], ["O", 0.8374, 0.4232, 0.7254], ["O", 0.8927, 0.4686, 0.4721], ["O", 0.1643, 0.8248, 0.4688], ["O", 0.6735, 0.0748, 0.9328], ["Ta", 0.2091, 0.141, 0.3903], ["Ta", 0.8036, 0.4125, 0.9003], ["O", 0.2453, 0.4325, 0.3905], ["O", 0.5457, 0.6744, 0.7042], ["Al", 0.0293, 0.8983, 0.4423], ["O", 0.8789, 0.3822, 0.2377], ["Ta", 0.8371, 0.5325, 0.6185], ["Ta", 0.829, 0.8442, 0.6232], ["O", 0.8997, 0.201, 0.3914], ["Al", 0.8662, 0.1093, 0.5071], ["Ta", 0.1097, 0.6811, 0.5601], ["Ta", 0.6935, 0.377, 0.1889], ["O", 0.3386, 0.586, 0.8307], ["O", 0.3821, 0.0172, 0.8369], ["O", 0.924, 0.0644, 0.8876], ["O", 0.9668, 0.7786, 0.5376], ["Ta", 0.3506, 0.6984, 0.971], ["O", 0.1483, 0.7815, 0.7178], ["O", 0.8601, 0.6424, 0.3284], ["Ta", 0.3848, 0.3834, 0.2709], ["O", 0.9802, 0.6641, 0.9002], ["O", 0.6734, 0.497, 0.5832], ["O", 0.9965, 0.5962, 0.6441], ["O", 0.8276, 0.7406, 0.1245], ["Al", 0.4304, 0.6693, 0.2446], ["O", 0.3641, 0.7664, 0.3439], ["O", 0.664, 0.4006, 0.3594], ["O", 0.709, 0.5441, 0.868], ["O", 0.9017, 0.9644, 0.5172], ["O", 0.13, 0.1738, 0.7899], ["O", 0.7451, 0.208, 0.1672], ["O", 0.9875, 0.879, 0.0246], ["O", 0.3747, 0.7887, 0.8108], ["O", 0.4388, 0.5268, 0.573], ["O", 0.7203, 0.8135, 0.8883], ["O", 0.4857, 0.0692, 0.0712], ["O", 0.2457, 0.2458, 0.5132], ["O", 0.9172, 0.1727, 0.638]]}, "run_times": ["r²SCAN and HSE06 on the channel's crystal in our DFT code (4 atoms): 11 s on 16 vCPUs (Intel Xeon).", "melt, quench and vibrations of the glass with PET-MAD, 6 runs (102 atoms): 797 to 1,451 s each on 4 vCPUs (AMD EPYC, Intel Xeon).", "r²SCAN relaxation of the glass in our DFT code, 6 runs (102 atoms): 92 to 294 s each on 16 vCPUs (AMD EPYC).", "levels of the glass in our DFT code, once with HSE06 and twice with dielectric-dependent PBE0, 6 runs (102 atoms): 207 to 438 s each on 16 vCPUs (AMD EPYC, Intel Xeon).", "melt and quench of the insulator on the channel with PET-MAD, 10 runs (279 atoms): 1,148 to 1,778 s each on 16 vCPUs (AMD EPYC, Intel Xeon).", "r²SCAN relaxation of the stack in our DFT code, 10 runs (369 atoms): 401 to 1,709 s each on 16 vCPUs (AMD EPYC, Intel Xeon)."]}